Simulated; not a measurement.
{"subject": "Diffusion of one Hf adatom at an A step (with a square microfacet) of fcc Co(111)", "series": ["Adatoms at an A step (with a square microfacet) of fcc Co(111), in which the adatom changes", "Hf adatoms at an A step (with a square microfacet) of metals' close-packed faces, in which the substrate's metal changes"], "substrate": "The cell has Co₈₀ and one adatom, in 10.06 × 10.37 Å at 90°, and is 24.0 Å high. It was cut from the fcc crystal (a = 3.557 Å in RPBE), with close-packed rows along x, and its lowest 40 atoms are held. The slab is the vicinal (3 2 2) face, whose straight steps have no kinks and lie only four or five rows apart. In RPBE the slab's moments of over 0.3 μB are all parallel. The clean slab was relaxed in each semilocal method, also from one random shake, which found nothing lower by over 0.02 eV. No other reconstruction was tried, whatever the real face does.", "method": {"RPBE": "Plane-wave PAW in the DFT code, with a cutoff of 420 eV (the middle of a smooth one), 3 × 3 k-points centred on Γ, Gaussian smearing of 0.15 eV extrapolated to zero, and a dipole correction. Spin is collinear, with a free moment. Each site and saddle is converged to 0.03 eV/Å on DFT's own forces, and each saddle's DFT curvature along its path is negative or nearly zero, unless a doubt says otherwise. Forces had an SCF tolerance of 1e-6 eV an atom, which is looser than the default. Each energy had the default, and the program's search for lower electronic states. In a magnetic slab that search keeps the order of the slab's moments.", "r²SCAN+rVV10": "Converged in the same way at its own lattice constant (-1.5%), with a cutoff of 510 eV. Its points began at RPBE's, and it had no search of its own for other sites or paths.", "search": "The learned potential PET-OMat-S v1.0.0, corrected to this case's 37 RPBE points, proposed the structures. From 16 unlike places it found 5 sites and traced 6 paths between sites, and 1 exchange with one surface atom, of which DFT followed the lowest if it came within about 0.6 eV of the hops. Every energy here is DFT's, but which sites a saddle joins, and the stability of each point in other directions, rest on that corrected potential.", "left_out": "The energies have no zero-point or thermal part, and no spin–orbit coupling. The cell is neutral, and the surface has no defects but those named."}, "known_errors": ["Against 5 measured barriers along steps, r²SCAN+rVV10's median error is 35% (0.27 eV), and against 10 measured Ehrlich–Schwoebel barriers it is 0.15 eV (120% of their mean size), with 0.68 eV the worst. PBEsol's are 39% and 136%, and RPBE's 30% and 98%. Always guessing the median measured value would err by 18% and 0.05 eV (44%), so both miss our marks. It was noticed afterwards that one measured descent probably counts from a trap at the step's brink. Counted so, r²SCAN+rVV10's median error falls to 0.10 eV (85%), which still misses. Real steps have kinks, at which descent can be easier. On flat faces, mostly of metals, r²SCAN+rVV10's barriers have a median error of 26% against 87 measurements, which misses our mark of 20%.", "Against 26 measured adsorption energies of metal atoms, nearly all on metals, r²SCAN+rVV10's median error is 26% (0.53 eV; always guessing the measured median gives 15%), and it binds too strongly in 21. That misses our mark of 10%.", "A harder search from other starts, begun on another potential, was made for 7 random cases of this sort (1 slower one had not ended, and may do worse). It changed none of 27 barriers by over 0.03 eV, and 1 more had a value in only one of the searches. Rearranged structures are only met by chance, and it met one over 0.1 eV below the usual search's lowest in none of those cases.", "In 4 random cases at steps, one more layer with a finer k-mesh and more vacuum changed barriers by a mean of 0.02 eV (4% of their mean size) and at most 0.05 eV, and adsorption energies by a mean of 0.01 eV (1% or less of their mean size) and at most 0.01 eV. It changed one case's Ehrlich–Schwoebel barriers by more, from +0.09 to -0.06 eV by a hop, and from -0.07 to -0.16 by exchange. Wider terraces weren't tried. "], "meanings": "An adsorption energy is from the clean slab and the free atom, and is negative where the atom binds. The terrace's hop runs along the step, between the first and second rows behind the edge's own. A barrier for descending counts from the lowest site at the brink, or from the terrace's if the brink has none. An Ehrlich–Schwoebel barrier is the descent's saddle less that of the terrace's hop. In an exchange the adatom takes the place of an atom of the edge, and pushes it out to the step's foot. Exchange on the terrace and along the foot isn't covered, though on some (100) faces it is the terrace's easier move.", "energies_eV": {"barrier for hopping on the terrace": {"RPBE": 0.153, "r²SCAN+rVV10": 0.09}, "barrier for hopping along the step's foot": {"RPBE": 0.074, "r²SCAN+rVV10": 0.066}, "barrier for descending by a hop": {"RPBE": 1.2, "r²SCAN+rVV10": 1.567}, "Ehrlich–Schwoebel barrier, by a hop": {"RPBE": 1.046, "r²SCAN+rVV10": 1.477}, "barrier for descending by exchange": {"RPBE": 0.683, "r²SCAN+rVV10": 0.881}, "Ehrlich–Schwoebel barrier, by exchange": {"RPBE": 0.529, "r²SCAN+rVV10": 0.791}, "energy at the step's foot, from the terrace": {"RPBE": -0.636, "r²SCAN+rVV10": -0.537}, "adsorption energy at the step's foot": {"RPBE": -6.411, "r²SCAN+rVV10": -7.006}}, "rates_per_second": {"about": "At 25, 100, 250 and 400 °C, for crossing one copy of that saddle from the site that its barrier counts from, by transition-state theory with no tunnelling or recrossing. Every method takes RPBE's prefactors, which treat the adatom alone, on a held slab, as a quantum harmonic oscillator. The prefactors haven't been checked against measurements, and an error of 0.1 eV in a barrier changes a rate 49-fold at 25 °C and 5.6-fold at 400 °C.", "hopping on the terrace": {"prefactor": "1.6e12, 1.6e12, 1.6e12, 1.6e12 (from vibrations of 1.6, 1.8 and 4.7 THz at the site, and 1.8 and 4.7 THz across the saddle)", "note": "The barrier is under 3 kT from 100 °C in r²SCAN+rVV10, and from 400 °C in RPBE. The motion is then no longer by separate hops, and the rate is only a scale.", "RPBE": "4.1e9, 1.3e10, 5.2e10, 1.1e11", "r²SCAN+rVV10": "4.7e10, 9.5e10, 2.1e11, 3.3e11"}, "hopping along the step's foot": {"prefactor": "1.1e12, 1.1e12, 1.1e12, 1.1e12 (from vibrations of 1.2, 2.0 and 3.9 THz at the site, and 2.0 and 4.2 THz across the saddle)", "RPBE": "6.4e10, 1.1e11, 2.2e11, 3.2e11", "r²SCAN+rVV10": "8.7e10, 1.5e11, 2.6e11, 3.7e11"}, "descending by a hop": {"prefactor": "1.6e12, 1.6e12, 1.6e12, 1.6e12 (from vibrations of 1.6, 1.8 and 4.7 THz at the site, and 1.9 and 4.4 THz across the saddle)", "RPBE": "8.2e-9, 9.8e-5, 4.3e0, 1.6e3", "r²SCAN+rVV10": "5.1e-15, 1.1e-9, 1.3e-3, 2.9e0"}, "descending by exchange": {"prefactor": "1.6e12, 1.6e12, 1.6e12, 1.6e12 (assumed to be that for hopping on the terrace, so these rates may be tenfold off or more)", "RPBE": "4.5e0, 9.3e2, 4.1e5, 1.2e7", "r²SCAN+rVV10": "2.0e-3, 2.0e0, 5.1e3, 4.0e5"}}, "sites_and_saddles_in_RPBE": {"terrace site": {"nearest_neighbours_A": "1 Co at 2.36, 2 Co at 2.39", "distance_beyond_the_edge's_row_A": -2.91, "height_over_the_edge's_row_A": 1.86, "most_displaced_atom_of_the_slab": "Co, by 0.09 Å", "adatom's_Bader_charge_e": 0.99, "adatom's_Hirshfeld_moment_muB_along_the_top_layer's": -0.59, "change_in_the_work_function_eV": -0.9, "atoms_around_the_adatom_A": "Hf 0.00 0.00 0.00; Co 0.00 1.08 -2.09; Co 1.31 -1.16 -1.62; Co -1.31 -1.16 -1.62; Co 2.49 1.00 -2.01; Co -2.49 1.00 -2.01; Co 0.00 -3.16 -1.23; Co 0.00 -0.83 -3.72; Co 1.26 3.14 -2.47; Co -1.26 3.14 -2.47"}, "saddle on the terrace": {"energy_over_the_terrace_site_eV": 0.153, "nearest_neighbours_A": "1 Co at 2.33, 1 Co at 2.34, 1 Co at 2.54", "distance_beyond_the_edge's_row_A": -3.38, "height_over_the_edge's_row_A": 1.88, "most_displaced_atom_of_the_slab": "Co, by 0.10 Å", "adatom's_Bader_charge_e": 0.98, "adatom's_Hirshfeld_moment_muB_along_the_top_layer's": -0.6, "change_in_the_work_function_eV": -0.9, "adatom's_rough_share_of_the_motion_along_the_path": 0.88, "atoms_around_the_adatom_A": "Hf 0.00 0.00 0.00; Co 0.99 0.58 -2.03; Co -0.35 -1.69 -1.57; Co -1.58 0.54 -1.92; Co 2.16 -1.56 -1.49; Co -0.32 2.65 -2.36; Co -2.83 -1.59 -1.53; Co 0.94 -3.69 -1.17; Co 0.95 -1.31 -3.65; Co 3.46 0.54 -1.97; Co -0.33 0.84 -4.08; Co -1.59 -1.30 -3.66"}, "saddle of the descent by a hop": {"energy_over_the_terrace_site_eV": 1.2, "nearest_neighbours_A": "2 Co at 2.26", "distance_beyond_the_edge's_row_A": 0.76, "height_over_the_edge's_row_A": 1.61, "most_displaced_atom_of_the_slab": "Co, by 0.09 Å", "adatom's_Bader_charge_e": 0.84, "adatom's_Hirshfeld_moment_muB_along_the_top_layer's": -0.53, "change_in_the_work_function_eV": -0.85, "adatom's_rough_share_of_the_motion_along_the_path": 0.94, "atoms_around_the_adatom_A": "Hf 0.00 0.00 0.00; Co 1.32 0.48 -1.77; Co -1.32 0.48 -1.77; Co 0.00 2.52 -2.03; Co 1.26 -1.47 -3.28; Co -1.26 -1.47 -3.28; Co 0.00 0.70 -3.81; Co 3.74 0.40 -1.72; Co -3.74 0.40 -1.72; Co 2.53 2.55 -2.10; Co -2.53 2.55 -2.10"}, "saddle of the descent by exchange": {"energy_over_the_terrace_site_eV": 0.683, "nearest_neighbours_A": "1 Co at 2.37, 1 Co at 2.44, 1 Co at 2.47, 1 Co at 2.79", "distance_beyond_the_edge's_row_A": -0.67, "height_over_the_edge's_row_A": 1.4, "most_displaced_atom_of_the_slab": "Co, by 1.20 Å, with its neighbours 1 Co at 2.22, 1 Hf at 2.37 Å", "adatom's_Bader_charge_e": 1.02, "adatom's_Hirshfeld_moment_muB_along_the_top_layer's": -0.59, "change_in_the_work_function_eV": -0.72, "adatom's_rough_share_of_the_motion_along_the_path": 0.17, "atoms_around_the_adatom_A": "Hf 0.00 0.00 0.00; Co -0.46 -2.04 -1.12; Co 1.25 1.29 -1.66; Co -1.33 1.28 -1.65; Co 2.36 -0.89 -1.19; Co -2.53 -0.82 -1.18; Co 1.17 -0.70 -3.20; Co -1.26 -0.69 -3.22; Co -0.04 3.33 -2.04; Co -0.04 1.46 -3.74"}, "site at the step's foot": {"energy_over_the_terrace_site_eV": -0.636, "nearest_neighbours_A": "2 Co at 2.51, 1 Co at 2.52, 2 Co at 2.63", "distance_beyond_the_edge's_row_A": 2.31, "height_over_the_edge's_row_A": 0.06, "most_displaced_atom_of_the_slab": "Co, by 0.06 Å", "adatom's_Bader_charge_e": 1.12, "adatom's_Hirshfeld_moment_muB_along_the_top_layer's": -0.63, "change_in_the_work_function_eV": -0.49, "atoms_around_the_adatom_A": "Hf 0.00 0.00 0.00; Co 1.30 0.37 -2.12; Co -1.30 0.37 -2.12; Co 0.00 -1.81 -1.75; Co 1.25 2.26 -0.50; Co -1.26 2.26 -0.50; Co 2.50 -1.76 -1.72; Co -2.51 -1.76 -1.72; Co 0.00 2.50 -2.56"}, "saddle along the step's foot": {"energy_over_the_terrace_site_eV": -0.562, "nearest_neighbours_A": "1 Co at 2.35, 1 Co at 2.50, 1 Co at 2.59, 1 Co at 2.64", "distance_beyond_the_edge's_row_A": 2.58, "height_over_the_edge's_row_A": -0.05, "most_displaced_atom_of_the_slab": "Co, by 0.21 Å", "adatom's_Bader_charge_e": 1.12, "adatom's_Hirshfeld_moment_muB_along_the_top_layer's": -0.63, "change_in_the_work_function_eV": -0.49, "adatom's_rough_share_of_the_motion_along_the_path": 0.92, "atoms_around_the_adatom_A": "Hf 0.00 0.00 0.00; Co 0.20 0.73 -2.23; Co -1.10 -1.50 -1.68; Co 0.20 2.54 -0.47; Co 1.45 -1.47 -1.64; Co -2.31 0.64 -1.95; Co 2.68 0.65 -1.96; Co -2.26 2.50 -0.42; Co 2.66 2.54 -0.42; Co 0.19 -3.58 -1.25; Co -1.09 2.81 -2.52; Co 0.19 -1.18 -3.78; Co 1.47 2.81 -2.52"}}, "clean_surface": {"work_function_eV": {"RPBE": 4.56, "r²SCAN+rVV10": 4.88}, "largest_Hirshfeld_moment_of_an_atom_muB": {"RPBE": 1.95, "r²SCAN+rVV10": 1.96}}, "free_atom": {"moment_muB": {"RPBE": 2.0, "r²SCAN+rVV10": 2.0}}, "run_times": ["r²SCAN+rVV10 relaxation of a bulk metal in the DFT code (1 atoms): 13 s on 8 vCPUs (AMD EPYC).", "r²SCAN+rVV10 relaxation of a clean slab (80 atoms): 780 s on 16 vCPUs (AMD EPYC).", "RPBE relaxation of a bulk metal in the DFT code (1 atoms): 6 s on 8 vCPUs (AMD EPYC).", "RPBE relaxation of a clean slab, 2 runs (80 atoms): 115 to 316 s each on 16 vCPUs (AMD EPYC, AMD EPYC 9755).", "search for sites and paths on the learned potential PET-OMat-S v1.0.0 (81 atoms): 176 s on 8 vCPUs (AMD EPYC).", "RPBE single points that steer the search in the DFT code, 6 runs (81 atoms): 16 to 30 s each on one H100.", "search for sites and paths on the learned potential PET-OMat-S v1.0.0, corrected to the DFT points so far, 4 runs (81 atoms): 388 to 577 s each on 8 vCPUs (AMD EPYC, Intel Xeon).", "RPBE points that settle a minimum, and its search for lower states, in the DFT code, 3 runs (81 atoms): 35 to 45 s each on one H100.", "RPBE points that settle a saddle, and its search for lower states, in the DFT code, 5 runs (81 atoms): 42 to 64 s each on one H100.", "RPBE single point of a clean slab, with the search for lower states, in the DFT code (80 atoms): 1,162 s on 16 vCPUs (Intel Xeon).", "RPBE states of a free atom in the DFT code (1 atoms): 27 s on 8 vCPUs (AMD EPYC).", "RPBE single points for the adatom's vibrations in the DFT code, 5 runs (81 atoms): 28 to 44 s each on one H100.", "r²SCAN+rVV10 single point of a clean slab, with the search for lower states, in the DFT code (80 atoms): 1,119 s on 16 vCPUs (AMD EPYC).", "r²SCAN+rVV10 states of a free atom in the DFT code (1 atoms): 101 s on 8 vCPUs (AMD EPYC).", "r²SCAN+rVV10 points that settle a minimum, and its search for lower states, in the DFT code, 2 runs (81 atoms): 58 to 62 s each on one H100.", "r²SCAN+rVV10 points that settle a saddle, and its search for lower states, in the DFT code, 4 runs (81 atoms): 72 to 118 s each on one H100."]}